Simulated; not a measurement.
{"formula": "InGaS3", "space_group": "Cmc2_1", "property": "point defect", "of": {"defect": "interstitial H"}, "method": {"name": "DD-RSH-CAM supercell at one k-point, with the atoms held where r²SCAN+rVV10 left them after a search in PBEsol, and corrected for its size", "program": "VASP 6.6.1, with our DFT code for the band gap and the permittivities, and pydefect 0.10.1 for the correction", "known_error": "This sort of defect wasn't checked systematically, but donors' levels deeper than 0.1 eV were 0.4 eV from measured ones on average, and anion vacancies' 0.2 eV."}, "notes": ["Charges from +1 to −1 were calculated, in a supercell of 50 atoms whose images lie 9.7 Å apart. There, at one mean-value k-point, away from Γ, VASP relaxed eleven defect structures with PBEsol, and then, with r²SCAN+rVV10, the best at each charge that the defect held. A relaxation stops, often at its first step in the second functional, once it is predicted to gain under 4 meV more in the first or 8 meV in the second, and that gain is counted. One that runs out of steps may have up to 50 meV left. The size correction (after Kumagai and Oba) uses a static permittivity of 6.7 to 12.6 by axis.", "VASP then ran DD-RSH-CAM on four of the defect's structures and on the perfect cell, with the atoms held. Those are the states that were stable in r²SCAN or might become so, and the hybrid hasn't tested any other charge. The valence-band top is the perfect cell's highest level, moved by r²SCAN's step from its k-point to the true top, and the gap of 3.2 eV is DD-RSH-CAM's by our DFT code. DD-RSH-CAM's share of exact exchange falls from 100% at short range to 17% at long range, which is the inverse of the crystal's electronic permittivity, and is half way between at 0.4 Å.", "Only its likeliest places were calculated, so a lower one may have been missed. Only the nearest neighbours are listed, so longer bonds may be left out.", "The remaining notes are on the crystal's structure and ground state.", "The gap in r²SCAN+rVV10 is typically 20 to 30% too narrow, by our tests."], "caution": "Some of these results are doubtful; see the notes after them.", "structure": {"cell": {"a": 3.763, "b": 19.235, "c": 6.157}, "sites": [["In", "4a", 0, 0.1667, 0], ["Ga", "4a", 0, 0.3856, 0.0555], ["S", "4a", 0, 0.0646, 0.7064], ["S", "4a", 0, 0.2797, 0.2402], ["S", "4a", 0, 0.3969, 0.6948]], "relaxed_in": "r²SCAN+rVV10", "starting_structure": "a calculated one from the Materials Project"}, "values": {"host_band_gap_eV": 3.24, "stable_charges": null, "transition_levels": [{"charges": "+1/-1", "above_valence_band_eV": null, "below_conduction_band_eV": null}]}, "ground_state": {"method": "r²SCAN+rVV10", "program": "our DFT code", "energy_above_hull_meV_per_atom": 0, "magnetic_order": "none"}, "notes_on_the_results": {"notes": ["As the Fermi level rises through the gap, the defect's charge seems to go from +1 to −1. (+1/−1) isn't settled: at a charge of 0, the study in r²SCAN, with self-interaction taken out, traps its electron, and the hybrid binds it less than that study does, and by under 0.6 eV if at all, on a structure from that study. Whatever that state's energy, the charges +1 and −1 cross 2.86 eV above the valence-band top and 0.38 eV below the conduction-band bottom, so the donor level is at least that deep. The charge of −1 may not be stable at all, since the state at a charge of 0 may lie lower.", "Counting from the valence-band top, the study from r²SCAN+rVV10's energies, in HSE06's gap of 2.8 eV, has (+1/0) at 2.32 eV; (0/−1) unsettled at 2.52 eV. That puts (+1/0) 0.45 eV below HSE06's conduction-band bottom. That study's energy at a charge of 0 isn't plain r²SCAN's, whose self-interaction tends to spread a carrier. The trapped electron's energy is taken from its orbital, as calculated in the same structure without that carrier. Not all of that study's levels are settled.", "At a charge of +1, it has 1 S at 1.33 Å. At a charge of −1, it has 1 Ga at 1.64 Å.", "With self-interaction taken out, the study in r²SCAN traps an electron 0.45 eV from the conduction-band bottom, at a charge of 0. Methods can differ by half an eV or more on such a carrier, even on one structure.", "These further numbers aren't settled. A state at a charge of 0 isn't counted, since a carrier is bound less than in r²SCAN with its self-interaction taken out. If it is counted, then by DD-RSH-CAM's own states, at +1, 0 and −1, the metastable (+1/0) lies 0.25 eV below the conduction-band bottom."]}, "run_times": {"this_property": ["Our DFT code, r²SCAN DFPT permittivity and Born charges with their ground state (10 atoms, 60 k-points, further k-points of its own for the field's response): 32 s on 4 vCPUs (AMD EPYC 9R45).", "Our DFT code, RPA@r²SCAN dielectric matrix at one q-point with its ground state (10 atoms, 6 k-points, 930 empty bands, 150 eV screening cutoff): 39 s on 16 vCPUs (AMD EPYC).", "Our DFT code, DD-RSH-CAM single point (10 atoms, 48 k-points): 55 s on 16 vCPUs (AMD EPYC).", "Our DFT code, DD-RSH-CAM's screened stand-in single point with band energies (10 atoms, 48 k-points, bands at 4 k-points): 71 s on 16 vCPUs (AMD EPYC).", "Our DFT code, r²SCAN single point, 2 runs (10 atoms): 9 s (40 k-points) and 22 s (200 k-points) on 4 vCPUs (AMD EPYC).", "Our DFT code, r²SCAN single point with band energies, 3 runs (10 atoms): from 12 s (40 k-points, bands at 14 k-points) to 25 s (40 k-points, bands at 63 k-points) on 4 vCPUs (AMD EPYC), summing to 50 s.", "Our DFT code, HSE06 single point with band energies (10 atoms, 48 k-points, bands at 4 k-points): 66 s on 16 vCPUs (AMD EPYC).", "Our DFT code, r²SCAN DFPT Γ-point phonons, permittivity and Born charges with their ground state (10 atoms, 60 k-points, further k-points of its own for the field's response): 38 s on 16 vCPUs (AMD EPYC).", "pydefect, finite-size charge corrections, 20 runs: 2 to 3 s each on 4 vCPUs (AMD EPYC), summing to 45 s.", "Its runs, timed or not, include those on the perfect crystal, and the semilocal search for the defect's structures."]}}